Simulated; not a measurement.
{"formula": "Na5OI2Br", "space_group": "Immm", "property": "effective masses", "method": {"name": "r²SCAN+rVV10 without spin–orbit coupling or phonons, as the bare bands' conductivity masses, averaged over each edge's carriers at 300 K", "program": "The DFT code and BoltzTraP2 26.3.1", "known_error": "We have no test on bands as narrow as its holes', whose masses depend strongly on the functional, and whose real carriers often hop as small polarons, while in our tests the electrons' masses of 12 semiconductors were 8% off HSE06's."}, "notes": ["A carrier's mass is the harmonic mean over directions.", "The distance to the next band is the least at one k-point, among the states within 0.1 eV of the edge.", "Spin–orbit coupling on its heavy atoms can change the masses markedly.", "The remaining notes are on the crystal's structure and ground state.", "The gap in r²SCAN+rVV10 is typically 20 to 30% too narrow, by our tests."], "structure": {"cell": {"a": 4.498, "b": 6.951, "c": 14.606}, "sites": [["Na", "2a", 0, 0, 0], ["Na", "8l", 0, 0.2698, 0.39], ["O", "2b", 0, 0.5, 0.5], ["I", "4i", 0, 0, 0.2194], ["Br", "2d", 0.5, 0, 0.5]], "relaxed_in": "r²SCAN+rVV10", "starting_structure": "a calculated one from the Alexandria database"}, "values": {"electron_mass_mₑ": 0.34, "electron_masses_by_direction_mₑ": {"along c": 0.32, "along a": 0.35, "along b": 0.37}, "electron_density_of_states_mass_mₑ": 0.34, "effective_density_of_conduction_states_at_300_K_per_cm3": 4.9e+18, "conduction_bottom_at": "Γ", "distance_to_the_next_conduction_band_eV": 2.39, "hole_mass_mₑ": 6.7, "hole_masses_by_direction_mₑ": {"along a": 2.6, "along c": 23, "along b": 36}, "hole_density_of_states_mass_mₑ": 6.6, "effective_density_of_valence_states_at_300_K_per_cm3": 4.2e+20, "valence_top_at": "Γ", "distance_to_the_next_valence_band_eV": 0.0}, "ground_state": {"method": "r²SCAN+rVV10", "program": "dft", "energy_above_hull_meV_per_atom": 51, "magnetic_order": "none"}, "run_times": {"this_property": ["r²SCAN+rVV10 single point with band energies, 2 runs (9 atoms, 48 k-points): 8 s (bands at 41 k-points) and 14 s (bands at 50 k-points) on 4 vCPUs.", "r²SCAN+rVV10 single point with band energies, 4 runs (9 atoms, 48 k-points): from 8 s (bands at 68 k-points) to 17 s (bands at 320 k-points) on 16 vCPUs (Intel Xeon), summing to 44 s.", "BoltzTraP2, band interpolation and Boltzmann transport (9 atoms, 4 bands, 273 irreducible k-points): 15 s on 4 vCPUs (AMD EPYC).", "Together these used 14 vCPU-minutes."]}}